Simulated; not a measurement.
{"formula": "MgCd3Te4", "space_group": "P-43m", "property": "point defect", "of": {"defect": "Te vacancy"}, "method": {"name": "DD-RSH-CAM supercell at one k-point, with the atoms held where r²SCAN+rVV10 left them after a search in PBEsol, and corrected for its size", "program": "VASP 6.6.1, with our DFT code for the band gap and the permittivities, and pydefect 0.10.1 for the correction", "known_error": "Seven anion vacancies' levels were 0.2 eV from measured ones on average."}, "notes": ["Charges from +2 to −4 were calculated, in a supercell of 48 atoms whose images lie 11.3 Å apart. There, at one mean-value k-point, away from Γ, VASP relaxed 19 defect structures with PBEsol, and then, with r²SCAN+rVV10, the best at each charge that the defect held. A relaxation stops, often at its first step in the second functional, once it is predicted to gain under 4 meV more in the first or 8 meV in the second, and that gain is counted. One that runs out of steps may have up to 50 meV left. The size correction (after Kumagai and Oba) uses a static permittivity of 9.5.", "Only the nearest neighbours are listed, so longer bonds may be left out.", "The remaining notes are on the crystal's structure and ground state.", "The gap in r²SCAN+rVV10 is typically 20 to 30% too narrow, by our tests.", "With spin–orbit coupling a gap in r²SCAN+rVV10 is usually too narrow, so it needn't be nearer the real one than the gap without."], "caution": "Some of these results are doubtful; see the notes after them.", "structure": {"cell": {"a": 6.496}, "sites": [["Mg", "1a", 0, 0, 0], ["Cd", "3c", 0, 0.5, 0.5], ["Te", "4e", 0.2472, 0.2472, 0.2472]], "relaxed_in": "r²SCAN+rVV10", "starting_structure": "an ordered model of a disordered alloy, made by putting other elements into a structure from the Materials Project or the Crystallography Open Database and relaxing it with the learned potential PET-OMat"}, "values": {"host_band_gap_eV": 2.46, "stable_charges": [2, 0, -2], "further_charges_may_be_stable": true, "transition_levels": [{"charges": "+2/0", "above_valence_band_eV": 1.35, "below_conduction_band_eV": 1.11}, {"charges": "0/-2", "above_valence_band_eV": 2.18, "below_conduction_band_eV": 0.28}]}, "ground_state": {"method": "r²SCAN+rVV10", "program": "our DFT code", "energy_above_hull_meV_per_atom": 2, "magnetic_order": "none"}, "repeats": [{"of": "the study of a defect in DD-RSH-CAM", "report": ["Our DFT code repeated one DD-RSH-CAM run for each charge that counts, on the structure that was picked from VASP's runs, with its own PAW files. Counting from the valence-band top, it has (+2/0) at 1.32 eV; (0/−1) at 2.17 eV; (−1/−2) at 2.18 eV, where VASP has (+2/0) at 1.35 eV; (0/−2) at 2.18 eV. VASP's values are in brackets. The gap, the step from the supercell's k-point to the true valence-band top and the permittivity weren't repeated. Our DFT code's orbitals weren't examined, so VASP's runs decide which states count."], "run_times": {"this_calculation": ["Our DFT code, DD-RSH-CAM single point, 6 runs (1 k-point): from 6.8 min (48 atoms) to 23 min (47 atoms, spin-polarised, charged cell) on 16 vCPUs, summing to 79 min.", "pydefect, finite-size charge corrections, 4 runs: 2 to 3 s each on 4 vCPUs (AMD EPYC), summing to 11 s.", "Our DFT code, r²SCAN+rVV10 single point with band energies (8 atoms, 5×5×5 k-mesh, bands at 26 k-points): 10 s on 4 vCPUs (AMD EPYC).", "Together these used 21 vCPU-hours."]}}], "notes_on_the_results": {"notes": ["VASP then ran DD-RSH-CAM on five of the defect's structures and on the perfect cell, with the atoms held. Those are the states that were stable in r²SCAN or might become so, and the hybrid hasn't tested any other charge. The valence-band top is the perfect cell's highest level, moved by r²SCAN's step from its k-point to the true top, and the gap of 2.5 eV is DD-RSH-CAM's by our DFT code. These values leave out spin–orbit coupling, which narrows the ground state's gap by 0.26 eV. DD-RSH-CAM's share of exact exchange falls from 100% at short range to 15% at long range, which is the inverse of the crystal's electronic permittivity, and is half way between at 0.4 Å.", "As the Fermi level rises through the gap, the defect's charge goes from +2 to 0, then −2. (+2/0) lies 1.35 eV above the valence-band top and 1.11 eV below the conduction-band bottom. It takes more than one electron at once (negative U), and there the charge +1 lies 0.46 eV higher. (0/−2) lies 2.18 eV above the valence-band top and 0.28 eV below the conduction-band bottom. It takes more than one electron at once, but there the charge −1 lies 0.02 eV higher, so near that a negative U isn't shown.", "Counting from the valence-band top, the study from r²SCAN+rVV10's energies, in HSE06's gap of 2.0 eV, has (+2/0) at 0.97 eV; (0/−2) at 1.77 eV. That puts (+2/0) 1.02 eV and (0/−2) 0.23 eV below HSE06's conduction-band bottom.", "At a charge of +2, its nearest Mg (at first 2.78 Å away) moves about 0.7 Å outwards, and its 3 nearest Cd (at first 2.82 Å away) move about 0.7 Å outwards. At a charge of 0, its nearest Mg (at first 2.78 Å away) moves about 0.2 Å outwards, and its 3 nearest Cd (at first 2.82 Å away) move by up to 0.6 Å outwards and 0.8 Å inwards. At a charge of −2, one Cd atom nearby moves 1.3 Å towards the site, and then has 1 Mg at 2.83 Å and 2 Te at 3.03 to 3.08 Å, while 2 other Cd atoms move 0.9 to 1.0 Å towards the site.", "That near the conduction-band bottom, and at so high a charge, (0/−2) may not lie in the gap at all, given the error of the correction for the cell's size."]}, "run_times": {"this_property": ["Our DFT code, r²SCAN DFPT permittivity and Born charges with their ground state (8 atoms, 54 k-points, 54-point k-mesh for the density and further k-points of its own for the field's response): 72 s on 4 vCPUs (AMD EPYC).", "Our DFT code, RPA@r²SCAN dielectric matrix at one q-point with its ground state (8 atoms, 4 k-points, 1,144 empty bands, 150 eV screening cutoff): 18 s on 16 vCPUs (AMD EPYC).", "Our DFT code, DD-RSH-CAM single point (8 atoms, 32 k-points): 18 s on 16 vCPUs (AMD EPYC).", "Our DFT code, DD-RSH-CAM's screened stand-in single point with band energies (8 atoms, 32 k-points, bands at 1 k-point): 26 s on 16 vCPUs (AMD EPYC).", "Our DFT code, r²SCAN single point, 2 runs (8 atoms): 6 s (32 k-points) and 10 s (128 k-points) on 4 vCPUs (AMD EPYC).", "Our DFT code, r²SCAN single point with band energies, 3 runs (8 atoms): from 8 s (32 k-points, bands at 8 k-points) to 9 s (32 k-points, bands at 19 k-points) on 4 vCPUs (AMD EPYC), summing to 25 s.", "Our DFT code, HSE06 single point with band energies (8 atoms, 32 k-points, bands at 1 k-point): 18 s on 16 vCPUs (AMD EPYC).", "Our DFT code, r²SCAN DFPT Γ-point phonons, permittivity and Born charges with their ground state (8 atoms, 54 k-points, 54-point k-mesh for the density and further k-points of its own for the field's response): 40 s on 16 vCPUs (AMD EPYC).", "pydefect, finite-size charge corrections, 27 runs: 2 to 3 s each on 4 vCPUs, summing to 57 s.", "Its runs, timed or not, include those on the perfect crystal, and the semilocal search for the defect's structures."]}}